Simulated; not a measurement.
{"formula": "HfTa(PO4)3", "space_group": "R3c", "property": "second-order optical susceptibility", "method": {"name": "r²SCAN perturbation theory to third order, for the electrons at low frequency with the ions held", "program": "The DFT code, with our own scripts for the figures over directions", "known_error": "In our tests on 17 crystals with gaps over 1.5 eV in r²SCAN, a main entry was typically 15% from the one measured with infrared light and at worst 3 times it, in NaNO₂, and small entries were far rougher."}, "notes": ["The response has local fields but no excitons, and keeps r²SCAN's own gap, which is about 4.4 eV on its k-mesh, though a mesh can miss the band edges.", "d is half of χ⁽²⁾, in Voigt's notation with x along a and z along c. Symmetry, and Kleinman's at low frequency, gives the entries that aren't listed, and all change sign in the inverted crystal.", "A powder's d is Kurtz and Perry's root mean square over orientations, which ignores phase matching. The largest d is a size, without its sign.", "Miller's ratio is the powder's d over the cube of the mean linear susceptibility.", "The values leave out spin–orbit coupling.", "The remaining notes are on the crystal's structure and ground state.", "In a wide-gap oxide of Ti, V, Nb, Ta, Mo or W, the gap in r²SCAN is typically 0 to 15% below the measured edge of absorption, by our tests."], "values": {"powder_d_pm_per_V": 0.79, "largest_d_with_pump_and_harmonic_polarised_alike_pm_per_V": 1.32, "light_polarised_for_that_d": "along c", "d_pm_per_V": {"d33": -1.32, "d22": 0.75, "d31": 0.45}, "refractive_indices_for_light_polarised": {"across c": 1.721, "along c": 1.692}, "miller_ratio_pm_per_V": 0.111}, "structure": {"cell": {"a": 8.774, "c": 22.51}, "sites": [["Hf", "6a", 0, 0, -0.0016], ["Ta", "6a", 0, 0, 0.215], ["P", "18b", 0.0564, 0.3805, 0.2745], ["O", "18b", 0.0225, 0.1966, 0.5534], ["O", "18b", 0.0445, 0.1999, 0.2649], ["O", "18b", 0.1447, 0.4601, 0.618], ["O", "18b", 0.1742, 0.4663, 0.3296]], "relaxed_in": "r²SCAN", "starting_structure": "a calculated one from the Materials Project"}, "ground_state": {"method": "r²SCAN", "program": "dft", "energy_above_hull_meV_per_atom": 0, "magnetic_order": "none"}, "run_times": {"this_property": ["r²SCAN DFPT Raman tensors and χ⁽²⁾ with their ground state (34 atoms, 2×2×2 k-mesh, further k-points of its own for the field's response): 75 s on 16 vCPUs (AMD EPYC)."]}}